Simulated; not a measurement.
{"formula": "TiTaPt2", "space_group": "P4/mmm", "property": "magnetic ordering temperature, exchange couplings and magnons", "method": {"name": "r²SCAN linear response, with a classical Monte Carlo", "program": "The DFT code and UppASD 6.0.2"}, "notes": ["The spins are turned slightly, with all the electrons free to relax, and the energy is mapped on E = −Σ J e·e over pairs of unit vectors, so a positive J favours parallel spins.", "The model leaves out anisotropy, which can hold a collinear order against a small gain.", "The Curie–Weiss temperature is much rougher than an ordering temperature, and can have the wrong sign where couplings compete.", "A coupling's neighbours are the number of such pairs that an atom of its first site has, on average.", "The values leave out spin–orbit coupling.", "The remaining notes are on the crystal's structure and ground state.", "r²SCAN can give a metal moments that are too large, or that the real one lacks, and can choose the wrong order."], "caution": "Some of these results are doubtful; see the notes after them.", "structure": {"cell": {"a": 2.807, "c": 8}, "sites": [["Ti", "1a", 0, 0, 0], ["Ta", "1b", 0, 0, 0.5], ["Pt", "2h", 0.5, 0.5, 0.2457]], "relaxed_in": "r²SCAN", "starting_structure": "a calculated one from the Alexandria database"}, "values": {"curie_temperature_K": null, "mean_field_temperature_K": 336, "curie_weiss_temperature_K": 336, "model_keeps_the_order": false, "magnon_bandwidth_meV": null, "mean_spins_with_what_they_induce_μB": {"Ti": 0.72}, "chief_couplings": [{"pair": "Ti–Ti", "distance_Å": 2.81, "neighbours": 4, "J_meV": 31.3}, {"pair": "Ti–Ti", "distance_Å": 3.97, "neighbours": 4, "J_meV": -6.0}, {"pair": "Ti–Ti", "distance_Å": 5.61, "neighbours": 4, "J_meV": -3.1}, {"pair": "Ti–Ti", "distance_Å": 8.42, "neighbours": 4, "J_meV": -2.2}, {"pair": "Ti–Ti", "distance_Å": 8.48, "neighbours": 8, "J_meV": 0.47}]}, "ground_state": {"method": "r²SCAN", "program": "dft", "energy_above_hull_meV_per_atom": 12, "magnetic_order": "ferromagnetic", "kind_of_order_is_decided_in_this_method": false}, "notes_on_the_results": {"notes": ["In this calculation it is a metal.", "All of one atom's couplings add up to: Ti +86.8 meV. The model fades them out between 12 and 24 Å, and each sum is of the faded ones, though the chief couplings are given whole.", "Cooled in UppASD, the model ends in a spiral with a period of about 15 Å, 0.10 meV per spin below this order. That gain is 0.2% of the cooled state's energy. In that state the Ti–Ti pairs at 8.00 Å that are parallel in this order have a mean cosine of −1.00, and the Ti–Ti pairs at 8.48 Å that are parallel in this order have a mean cosine of −0.97.", "In a classical Monte Carlo (UppASD) the cooled state orders at 64 K, against 336 K in mean field. Since that state isn't the collinear order that was calculated, only the mean-field figure, which is nearly the same for both, is given as a value. Moments this small change their size as they turn, which the model leaves out, so the temperatures may be wrong by a factor of two or more.", "The response is on a k-mesh of 1,350 points, with a smearing of 0.1 eV.", "A metal's distant couplings converge slowly. In our test on 142 metals of up to 16 atoms, by the force theorem, a k-mesh 1.5 times as fine, with the couplings faded out by 36 Å, changed the mean-field temperature by a median 1%. It changed those stiffnesses and magnon speeds that we would give as values by a median 3%, and one in ten by over 14%, and it reversed the order's stability against small turns in 9 of the metals.", "The remaining notes are on the crystal's structure and ground state.", "The magnetic order is undecided, since the lowest states are too close to rank with confidence."]}, "run_times": {"this_property": ["r²SCAN single point (4 atoms, 256 k-points, spin-polarised, light settings): 7 s on 4 vCPUs (Intel Xeon).", "r²SCAN single point with exchange couplings (4 atoms, 1,350 k-points, spin-polarised): 6.0 min on 4 vCPUs (Intel Xeon).", "UppASD, classical Heisenberg Monte Carlo temperature scan with the model's ground state and spin waves (1 spin and 442 couplings per cell, supercells of some thousands of spins): 12 min on 2 vCPUs (Intel Xeon).", "Together these used 49 vCPU-minutes."]}}